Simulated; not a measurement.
{"formula": "Sc3IrGa3Ge2", "space_group": "P-62m", "property": "optical response and colour of a metal", "method": {"name": "r²SCAN", "program": "dft", "known_error": "In our tests on 21 metals, its reflectance near 633 nm missed the measured one by 4 percentage points in the median, but by 19 to 28 in copper, TiN and AuAl₂, and in an earlier test by 38 in VN."}, "notes": ["The spectrum is that of independent particles, without local fields or spin–orbit coupling. The free electrons' damping isn't calculated, but taken as 0.1 eV. The transitions between bands are smeared by 0.1 eV, and their lifetimes, which would smooth peaks and dips, are left out.", "A reflectance is a flat surface's at normal incidence, and the colour is that of its mirror reflection in daylight. They and ε are means over polarisations. The film is free-standing and has that mean ε, and the sunlight is AM1.5G. The sphere is far smaller than the wavelength, and a value for a range is a mean over photon energy.", "The lowest plasmon is taken as the first energy at which ε₁ rises through zero with an ε₂ under 2, or under 5 if that zero is sharp. The strongest peak of energy loss can lie far higher. Over 8 eV ε₁ often grazes zero, so the plasmon can be many eV wide, and another zero could have counted. Its energy hasn't been tested against measurement."], "structure": {"cell": {"a": 6.672, "c": 4.049}, "sites": [["Sc", "3f", 0.4116, 0, 0], ["Ir", "1a", 0, 0, 0], ["Ga", "3g", 0.7598, 0, 0.5], ["Ge", "2d", "1/3", "2/3", 0.5]], "relaxed_in": "r²SCAN", "starting_structure": "a calculated one from the Alexandria database"}, "values": {"unscreened_plasma_energy_of_free_electrons_eV": 2.86, "least_unscreened_plasma_energy_over_polarisations_eV": 2.74, "polarisation_of_plasmon_and_onset": "along c", "lowest_plasmon_eV": 16.03, "interband_onset_eV": null, "reflectance_percent": {"450 nm": 52, "550 nm": 49, "633 nm": 50, "650 nm": 49}, "permittivity_at_633_nm": {"ε1": 16, "ε2": 21}, "interband_ε2": {"0.5 eV": 23, "0.75 eV": 6.5, "1 eV": 7.4, "1.25 eV": 21, "1.5 eV": 18, "2 eV": 21, "3 eV": 22, "5 eV": 9.9}, "colour_CIELAB": {"L*": 76, "a*": 1, "b*": -2, "C*": 2}, "sunlight_absorbed_by_an_opaque_piece_percent": 51, "daylight_through_a_10_nm_film_percent": 20, "width_of_hyperbolic_range_eV": 0.0, "absorption_of_a_small_sphere_in_water_um2_per_um3": {"400 to 700 nm": 8.5, "700 to 1350 nm": 3.2}, "mean_interband_ε2_from_800_to_2500_nm": 13}, "ground_state": {"method": "r²SCAN", "program": "dft", "energy_above_hull_meV_per_atom": 0, "magnetic_order": "none"}, "notes_on_the_results": {"notes": ["The free electrons' plasma energy is 2.86 eV (2.7 across c and 3.1 along c). The plasmon is given for light polarised along c, where the crystal conducts best. That polarisation's ε₁ first rises through zero at 0.71 eV, but with an ε₂ of 8.3 that is too damped to count as a plasmon. The lowest zero that is sharp, or has little loss, is the plasmon at 16.03 eV.", "Up to 8 eV, the mean ε₂ of the transitions between bands has a local peak of 25 at 2.8 eV. For light polarised along c, the ε₂ of the transitions between bands is already over 1 at 0.3 eV, the lowest energy that is looked at, so no onset is given. A clear window, in which it stays under 1 just above the plasmon, is looked for only where the plasmon lies under 5 eV.", "Between 0.5 and 5 eV, a small sphere of it in water absorbs with its most prominent peak at 0.68 eV, where its cross-section for each volume is 6.3 μm² per μm³ and ε is −2.7 + 9.4i for the polarisation that absorbs most. By 5 eV that cross-section has risen further, to 54. The sphere's plasmon needs ε₁ near −3.5 and a small ε₂.", "From 3.55 eV to 3.85 eV, ε₁ is negative for one polarisation and positive for another, and that is the widest of several such stretches. But to count as hyperbolic it has to be larger in size than ε₂ in both, and no such range is 0.05 eV wide. Within that stretch it comes nearest at 3.68 eV, where ε is −1.1 + 19i across c and 2.0 + 17i along c."]}, "run_times": {"this_property": ["r²SCAN single point with independent-particle optics (9 atoms, 539 k-points, 67 empty bands): 30 min on 4 vCPUs (AMD EPYC)."]}}